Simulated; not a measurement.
{"formula": "Mn3Pt12Sn", "space_group": "P4/mmm", "property": "orbital make-up of the electronic states", "method": {"name": "r²SCAN, with Löwdin's projections of the states", "program": "our DFT code", "known_error": "In our tests on 61 crystals, our DFT code and VASP agreed within 0.05 eV on a centre and 1 point on a share nine times in ten, but another choice of orbitals often changes a share by 10 to 60% of itself, and typically moves a centre by 0.1 eV, or by 0.3 for an early metal's d and 0.7 for a metal's p."}, "notes": ["Our DFT code projects the states on free atoms' orbitals, made orthogonal by Löwdin's method, and our own script averages over energy, so counts and shares are approximate.", "A shell's centre is the mean energy of the middle 80% of its filled states, over all its element's atoms, and its marks are the means around their 10% and 90% points. Its count includes its share of the bonds, so a formally empty shell has one too.", "Energies are from the Fermi level, and states are counted down to −12 eV, or −17 for Sn 5s and Sn 5p. A shell may have gaps between its marks, so its centre is a mean and needn't be a level. Weight in a distant band can pull a mark far out, and the centre too.", "Densities of states are of both spins, and are converged to about 5%, except beside narrow peaks and in dips. Those at the Fermi level are averaged over about 0.1 eV, so beside a steep edge they take in its tail.", "The rest of the states lies in shells that aren't named, such as most elements' outer s, or in no orbital, as between the atoms. Most metals' empty p shells aren't projected on, so their neighbours' counts and shares take in part of that weight.", "These states are calculated without spin–orbit coupling, which would split Pt 5d and Sn 5p.", "The remaining notes are on the crystal's structure and ground state.", "r²SCAN can give a metal moments that are too large, or that the real one lacks, and can choose the wrong order."], "structure": {"cell": {"a": 3.943, "c": 15.742}, "sites": [["Mn", "1a", 0, 0, 0], ["Mn", "2g", 0, 0, 0.2454], ["Pt", "1c", 0.5, 0.5, 0], ["Pt", "1d", 0.5, 0.5, 0.5], ["Pt", "2h", 0.5, 0.5, 0.2462], ["Pt", "4i", 0, 0.5, 0.1228], ["Pt", "4i", 0, 0.5, 0.3688], ["Sn", "1b", 0, 0, 0.5]], "relaxed_in": "r²SCAN", "starting_structure": "a calculated one from the Alexandria database"}, "values": {"filled_shells": {"Mn 3d": {"electrons_per_atom": 5.5, "centre_eV": -2.87, "lower_mark_eV": -5.2, "upper_mark_eV": -0.9}, "Pt 5d": {"electrons_per_atom": 9.0, "centre_eV": -3.43, "lower_mark_eV": -5.9, "upper_mark_eV": -1.0}, "Sn 5s": {"electrons_per_atom": 1.4, "centre_eV": -8.16, "lower_mark_eV": -10.8, "upper_mark_eV": -1.1}, "Sn 5p": {"electrons_per_atom": 2.5, "centre_eV": -5.3, "lower_mark_eV": -7.8, "upper_mark_eV": -1.8}}, "states_at_the_fermi_level_per_eV_per_atom": 0.7, "mean_states_per_eV_per_atom_in_ranges_from_the_fermi_level": {"−1.5 to 0 eV": 1.0, "−0.3 to 0 eV": 0.7, "0 to 0.3 eV": 0.62, "0 to 1.5 eV": 0.33}, "shares_at_the_fermi_level_percent": {"Pt 5d": 81, "Mn 3d": 6, "Sn 5p": 1, "Sn 5s": 1, "the rest": 11}, "states_at_the_fermi_level_per_eV_per_atom_of_its_element": {"Mn 3d": 0.2, "Pt 5d": 0.75, "Sn 5s": 0.083, "Sn 5p": 0.12}}, "ground_state": {"method": "r²SCAN", "program": "our DFT code", "energy_above_hull_meV_per_atom": 6, "magnetic_order": "ferromagnetic"}, "notes_on_the_results": {"notes": ["Within 1.5 eV of the Fermi level the density of states, per eV and atom and averaged over about 0.1 eV, is highest (1.32) at −0.85 eV. Within 1.5 eV of the Fermi level it is lowest (0.14) at +0.95 eV."]}, "run_times": {"this_property": ["Our DFT code, r²SCAN single point with density of states (16 atoms, 243 k-points, 1,445-point k-mesh for the density of states, spin-polarised): 85 s on 16 vCPUs (AMD EPYC)."]}}